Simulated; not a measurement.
{"series": "Loss of OSiH3 from MMe2(OSiH3) as a radical, in the gas", "what_changes": "the central atom, M", "about": "These values are gathered from the members' own records, and the series may have further members that aren't given here. A pair of members is compared in the methods that have both. The methods disagree on it if two put it in opposite orders, each by more than any stated margin, and it's otherwise too close to tell if one is within that margin. Signs are counted likewise. A percentage is null where the mean size is within the margin. Agreement between methods doesn't show that they're right.", "quantities": [{"quantity": "the reaction's enthalpy at 298 K, in kJ/mol", "methods_and_checks": ["Single points, in Gaussian bases, on PBE0-D3(BJ) structures, with shared vibrational and spin–orbit terms. CCSD(T) is in a triple-zeta basis, with MP2's correction to quadruple zeta. A member may never have been made. The check that follows covers only the members that are marked as within it. On 36 measured main-group bond enthalpies (nearly all to H, halogens or alkyls, and none of them to Ga or In), ωB97M-V is off by a mean of 10 kJ/mol (3.1%), and passes the marks that were set beforehand."], "members": [{"member": "BMe2(OSiH3)", "ωB97M-V": 626.5, "PBE0-D3(BJ)": 601.7, "r²SCAN-D4": 589.3, "ωB97M(2)": 629.2, "CCSD(T)": 628.9}, {"member": "AlMe2(OSiH3)", "ωB97M-V": 576.8, "PBE0-D3(BJ)": 544.9, "r²SCAN-D4": 545.6, "ωB97M(2)": 576.8, "CCSD(T)": 580.7}, {"member": "GaMe2(OSiH3)", "ωB97M-V": 473.5, "PBE0-D3(BJ)": 459.0, "r²SCAN-D4": 456.6, "ωB97M(2)": 484.9, "CCSD(T)": 489.4}, {"member": "InMe2(OSiH3)", "ωB97M-V": 417.2, "PBE0-D3(BJ)": 400.1, "r²SCAN-D4": 397.5, "ωB97M(2)": 425.4, "CCSD(T)": 426.6}], "agreement": {"margin": 4.0, "all methods": {"on_each_member's_sign": {"agree": 4, "disagree": 0}, "on_each_pair's_order": {"agree": 6, "disagree": 0}}, "PBE0-D3(BJ) against ωB97M-V": {"on_each_member's_sign": {"agree": 4, "disagree": 0}, "on_each_pair's_order": {"agree": 6, "disagree": 0}, "mean_difference": -22.1, "mean_absolute_difference_as_percent_of_the_mean_size": 4.2, "mean_absolute_difference_in_changes_between_members_as_percent_of_their_mean_size": 8.2}, "r²SCAN-D4 against ωB97M-V": {"on_each_member's_sign": {"agree": 4, "disagree": 0}, "on_each_pair's_order": {"agree": 6, "disagree": 0}, "mean_difference": -26.2, "mean_absolute_difference_as_percent_of_the_mean_size": 5.0, "mean_absolute_difference_in_changes_between_members_as_percent_of_their_mean_size": 9.9}, "ωB97M(2) against ωB97M-V": {"on_each_member's_sign": {"agree": 4, "disagree": 0}, "on_each_pair's_order": {"agree": 6, "disagree": 0}, "mean_difference": 5.58, "mean_absolute_difference_as_percent_of_the_mean_size": 1.1, "mean_absolute_difference_in_changes_between_members_as_percent_of_their_mean_size": 5.4}, "CCSD(T) against ωB97M-V": {"on_each_member's_sign": {"agree": 4, "disagree": 0}, "on_each_pair's_order": {"agree": 6, "disagree": 0}, "mean_difference": 7.9, "mean_absolute_difference_as_percent_of_the_mean_size": 1.5, "mean_absolute_difference_in_changes_between_members_as_percent_of_their_mean_size": 6.3}}}, {"quantity": "the length of the bond that breaks, in Å", "methods_and_checks": ["Relaxed in PBE0-D3(BJ), in the DFT code. On 33 measured gas-phase bond lengths, PBE0-D3(BJ) is off by a mean of 0.009 Å (0.5%), and passes the marks that were set beforehand."], "members": [{"member": "BMe2(OSiH3)", "PBE0-D3(BJ)": 1.368}, {"member": "AlMe2(OSiH3)", "PBE0-D3(BJ)": 1.695}, {"member": "GaMe2(OSiH3)", "PBE0-D3(BJ)": 1.798}, {"member": "InMe2(OSiH3)", "PBE0-D3(BJ)": 2.017}]}]}